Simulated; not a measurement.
{"material": "In₀.₁₈₇₅Al₀.₈₁₂₅N/GaN on ZnO(0001)", "family": "junctions of wurtzite nitrides and oxides", "design": {"substrate": "ZnO", "face": "0001", "first": "In0.1875Al0.8125N", "second": "GaN"}, "junction": "In₀.₁₈₇₅Al₀.₈₁₂₅N/GaN on ZnO(0001)", "substrate": "ZnO", "face": "0001", "method": "VASP 6.6.1, with our DFT code for larger cells. Each layer is strained to the substrate's lattice and relaxed in r²SCAN+rVV10. Its band edges are HSE06's, plus the shift that spin–orbit coupling gives the valence edge in r²SCAN. A superlattice of the two, relaxed in r²SCAN, lines them up. An alloy's conduction edge is the centre of its lowest unfolded valley. For the first layer, our DFT code then relaxed the small cell and several random ones of 256 atoms in r²SCAN+rVV10, under the same strain, and calculated their levels in HSE06. The random cells' mean edges take the place of the small cell's. They are lined up with that cell by the mean potential at their atoms. The two programs' energies are matched at the small cell's highest filled and lowest empty levels, and our DFT code's unfolded weights are scaled to match VASP's in the small cell. The superlattice, the spin–orbit shift and the structures that are shown are the small cell's.", "check_against_measurements": {"summary": "Against ten measured wurtzite junctions, all with GaN or ZnO as one side, changes in the barrier for holes were worse than predicting none. That comes from ScAlN on GaN, which missed a second-hand value (Jin et al., 2020, as quoted by Lonergan et al., 2026) by 0.79 eV. Our DFT code gives the same barrier within 0.01, and the cause is unchecked. Scandium was left out of these rules after that was seen. The other nine missed by 0.07 on average, where their measured barriers average only 0.11 and none is over 0.25, so they miss the bar too. Of four barriers for electrons, two came out at about half the measured value, and one at over twice it. Larger barriers are unchecked, and the gaps weren't scored.", "properties": {"barrier for electrons": {"bar": "missed, with only four measured junctions against the six needed, which were 0.18 eV off on barriers that average 0.33", "least_change_taken_as_resolved": "0.35 eV"}, "barrier for holes": {"bar": "missed, with an error in a change of 0.25 eV, or 0.09 without one junction with scandium, where predicting no change has 0.17 and the bar is half of that", "least_change_taken_as_resolved": "0.35 eV"}}, "failed": {"barrier for holes, counting one junction with scandium, which was then left out of the family": "an error in a change of 0.25 eV, against a bar of 0.09 and 0.17 for predicting no change"}}, "limits": "The atoms are at rest and the interfaces abrupt. Each layer is taken as coherent and uniform, whether or not it could be grown so. This method's gaps are mostly too small, by up to about 0.3 eV in cubic III–V compounds, 0.5 in cubic II–VI ones and 0.9 in ZnO, so it can close a narrow gap that is really open. On this polar face the layers' polarisation gives them fields. The barriers are the steps at the interfaces, without those. In the first layer, the small cell lines indium up in a chain, which tends to lift and split its top valence levels. That is why the edges are from larger cells. The splitting and the structures that are shown, the superlattice's too, have the chain, and aren't the random alloy's. The random cells' standard errors are only from the scatter between them, and their edges aren't known to have converged with their size. In the first layer, the highest level of some random cells is a tail state with little of Γ's weight, and their band itself lies lower. The line-up is the mean over two cuts of the alloy's cell, of which the first is shown. The check against measurements was made without the larger cells, so it doesn't test that step.", "definition": "A barrier is the step in energy that a carrier meets in passing from the first layer into the second, as the mean of the superlattice's two interfaces. For electrons it is the second layer's conduction edge less the first's, and for holes the first layer's valence edge less the second's.", "barriers_eV": {"HSE06": {"electrons": -0.37, "holes": -0.358}, "HSE06 with spin–orbit coupling": {"electrons": -0.37, "holes": -0.36}}, "alignment_as_calculated": "of type I, with both carriers in the second layer", "fields_along_0001_in_the_superlattices_layers_MV_per_cm": [2.9, -2.2], "first_layer": {"material": "In0.1875Al0.8125N", "cell": "one special quasirandom structure of 32 atoms, and 6 random cells of 256 for its edges", "unstrained_a_by_Vegards_law_A": 3.184, "mean_strain_in_plane_percent": 1.38, "strain_along_growth_axis_percent": -0.49, "mean_tensile_stress_in_plane_GPa": 6.1, "mean_bond_lengths_A": {"Al–N": 1.921, "In–N": 2.114}, "band_gap_eV": {"HSE06": 3.762, "HSE06 with spin–orbit coupling": 3.766}, "standard_errors_of_the_random_cells_mean_eV": {"valence_edge": 0.016, "conduction_edge": 0.004, "gap": 0.017}, "small_cells_HSE06_valleys_above_its_own_conduction_edge_eV": {"Γ": [0.0], "U": [1.77, 1.82, 1.77], "K": [2.34], "M": [2.49, 2.54, 2.49]}, "small_cells_r2SCAN_splitting_of_top_two_valence_bands_by_strain_and_its_low_symmetry_eV": 0.206, "small_cells_own_highest_level_above_the_valence_edge_eV": 0.129, "structure_before_relaxing": {"cell_A": [[6.456, 0.0, 0.0], [-3.228, 5.591, 0.0], [0.0, 0.0, 10.136]], "symbols": ["In", "N", "Al", "N", "Al", "N", "Al", "N", "Al", "N", "Al", "N", "Al", "N", "Al", "N", "In", "N", "Al", "N", "Al", "N", "Al", "N", "Al", "N", "In", "N", "Al", "N", "Al", "N"], "positions_A": [[0.0, 1.864, 1.267], [0.0, 1.864, 3.168], [1.614, 0.932, 3.801], [1.614, 0.932, 0.634], [0.0, 1.864, 6.335], [0.0, 1.864, 8.236], [1.614, 0.932, 8.869], [1.614, 0.932, 5.702], [-1.614, 4.659, 1.267], [-1.614, 4.659, 3.168], [0.0, 3.727, 3.801], [0.0, 3.727, 0.634], [-1.614, 4.659, 6.335], [-1.614, 4.659, 8.236], [0.0, 3.727, 8.869], [0.0, 3.727, 5.702], [3.228, 1.864, 1.267], [3.228, 1.864, 3.168], [4.842, 0.932, 3.801], [4.842, 0.932, 0.634], [3.228, 1.864, 6.335], [3.228, 1.864, 8.236], [4.842, 0.932, 8.869], [4.842, 0.932, 5.702], [1.614, 4.659, 1.267], [1.614, 4.659, 3.168], [3.228, 3.727, 3.801], [3.228, 3.727, 0.634], [1.614, 4.659, 6.335], [1.614, 4.659, 8.236], [3.228, 3.727, 8.869], [3.228, 3.727, 5.702]]}, "structure_after_relaxing": {"cell_A": [[6.456, 0.0, 0.0], [-3.228, 5.591, 0.0], [0.0, 0.0, 10.17]], "symbols": ["In", "N", "Al", "N", "Al", "N", "Al", "N", "Al", "N", "Al", "N", "Al", "N", "Al", "N", "In", "N", "Al", "N", "Al", "N", "Al", "N", "Al", "N", "In", "N", "Al", "N", "Al", "N"], "positions_A": [[-0.0, 1.863, 1.269], [-0.0, 1.862, 3.434], [1.628, 0.906, 3.894], [1.597, 0.786, 0.475], [-0.0, 1.869, 6.324], [-0.0, 1.878, 8.243], [1.606, 0.914, 8.788], [1.616, 0.909, 5.807], [-1.593, 4.68, 1.185], [-1.481, 4.748, 3.12], [0.0, 3.769, 3.828], [0.0, 3.86, 0.563], [-1.601, 4.652, 6.39], [-1.603, 4.647, 8.266], [0.0, 3.741, 8.834], [-0.0, 3.747, 5.752], [3.228, 1.843, 1.214], [3.228, 1.714, 3.359], [4.828, 0.906, 3.894], [4.859, 0.786, 0.475], [3.228, 1.849, 6.386], [3.228, 1.864, 8.291], [4.85, 0.914, 8.788], [4.84, 0.909, 5.807], [1.593, 4.68, 1.185], [1.481, 4.748, 3.12], [3.228, 3.767, 3.817], [3.228, 3.876, 0.599], [1.601, 4.652, 6.39], [1.603, 4.647, 8.266], [3.228, 3.75, 8.828], [3.228, 3.728, 5.954]]}}, "second_layer": {"material": "GaN", "cell": "four atoms", "unstrained_a_by_Vegards_law_A": 3.182, "mean_strain_in_plane_percent": 1.45, "strain_along_growth_axis_percent": -0.68, "mean_tensile_stress_in_plane_GPa": 6.2, "mean_bond_lengths_A": {"Ga–N": 1.961}, "band_gap_eV": {"HSE06": 3.035, "HSE06 with spin–orbit coupling": 3.036}, "HSE06_valleys_above_conduction_edge_eV": {"Γ": [0.0], "U": [2.31, 2.31, 2.31], "M": [3.06, 3.06, 3.06], "K": [3.4]}, "r2SCAN_splitting_of_top_two_valence_bands_eV": 0.08, "structure_before_relaxing": {"cell_A": [[3.228, 0.0, 0.0], [-1.614, 2.796, 0.0], [0.0, 0.0, 5.137]], "symbols": ["Ga", "N", "Ga", "N"], "positions_A": [[0.0, 1.864, 1.284], [0.0, 1.864, 3.21], [1.614, 0.932, 3.852], [1.614, 0.932, 0.642]]}, "structure_after_relaxing": {"cell_A": [[3.228, 0.0, 0.0], [-1.614, 2.796, 0.0], [0.0, 0.0, 5.146]], "symbols": ["Ga", "N", "Ga", "N"], "positions_A": [[0.0, 1.864, 1.273], [0.0, 1.864, 3.229], [1.614, 0.932, 3.846], [1.614, 0.932, 0.657]]}}, "superlattice_before_relaxing": {"cell_A": [[6.456, 0.0, 0.0], [-3.228, 5.591, 0.0], [0.0, 0.0, 30.692]], "symbols": ["In", "N", "Al", "N", "Al", "N", "Al", "N", "Al", "N", "Al", "N", "Al", "N", "Al", "N", "In", "N", "Al", "N", "Al", "N", "Al", "N", "Al", "N", "In", "N", "Al", "N", "Al", "N", "In", "N", "Al", "N", "Al", "N", "Al", "N", "In", "N", "Al", "N", "Al", "N", "In", "N", "Ga", "N", "Ga", "N", "Ga", "N", "Ga", "N", "Ga", "N", "Ga", "N", "Ga", "N", "Ga", "N", "Ga", "N", "Ga", "N", "Ga", "N", "Ga", "N", "Ga", "N", "Ga", "N", "Ga", "N", "Ga", "N", "Ga", "N", "Ga", "N", "Ga", "N", "Ga", "N", "Ga", "N", "Ga", "N", "Ga", "N", "Ga", "N"], "positions_A": [[-0.0, 1.863, 1.269], [-0.0, 1.862, 3.434], [1.628, 0.906, 3.894], [1.597, 0.786, 0.475], [-0.0, 1.869, 6.324], [-0.0, 1.878, 8.243], [1.606, 0.914, 8.788], [1.616, 0.909, 5.807], [-1.593, 4.68, 1.185], [-1.481, 4.748, 3.12], [-0.0, 3.769, 3.828], [0.0, 3.86, 0.563], [-1.601, 4.652, 6.39], [-1.603, 4.647, 8.266], [-0.0, 3.741, 8.834], [-0.0, 3.747, 5.752], [3.228, 1.843, 1.214], [3.228, 1.714, 3.359], [4.828, 0.906, 3.894], [4.859, 0.786, 0.475], [3.228, 1.849, 6.386], [3.228, 1.864, 8.291], [4.85, 0.914, 8.788], [4.84, 0.909, 5.807], [1.593, 4.68, 1.185], [1.481, 4.748, 3.12], [3.228, 3.767, 3.817], [3.228, 3.876, 0.599], [1.601, 4.652, 6.39], [1.603, 4.647, 8.266], [3.228, 3.75, 8.828], [3.228, 3.728, 5.954], [-0.0, 1.863, 11.439], [-0.0, 1.862, 13.604], [1.628, 0.906, 14.064], [1.597, 0.786, 10.645], [-1.593, 4.68, 11.355], [-1.481, 4.748, 13.29], [-0.0, 3.769, 13.998], [0.0, 3.86, 10.733], [3.228, 1.843, 11.384], [3.228, 1.714, 13.529], [4.828, 0.906, 14.064], [4.859, 0.786, 10.645], [1.593, 4.68, 11.355], [1.481, 4.748, 13.29], [3.228, 3.767, 13.987], [3.228, 3.876, 10.768], [-0.0, 1.864, 16.528], [0.0, 1.864, 18.484], [1.614, 0.932, 19.101], [1.614, 0.932, 15.911], [-0.0, 1.864, 21.674], [0.0, 1.864, 23.63], [1.614, 0.932, 24.246], [1.614, 0.932, 21.057], [-0.0, 1.864, 26.819], [0.0, 1.864, 28.775], [1.614, 0.932, 29.392], [1.614, 0.932, 26.203], [-1.614, 4.659, 16.528], [-1.614, 4.659, 18.484], [-0.0, 3.727, 19.101], [-0.0, 3.727, 15.911], [-1.614, 4.659, 21.674], [-1.614, 4.659, 23.63], [-0.0, 3.727, 24.246], [-0.0, 3.727, 21.057], [-1.614, 4.659, 26.819], [-1.614, 4.659, 28.775], [-0.0, 3.727, 29.392], [-0.0, 3.727, 26.203], [3.228, 1.864, 16.528], [3.228, 1.864, 18.484], [4.842, 0.932, 19.101], [4.842, 0.932, 15.911], [3.228, 1.864, 21.674], [3.228, 1.864, 23.63], [4.842, 0.932, 24.246], [4.842, 0.932, 21.057], [3.228, 1.864, 26.819], [3.228, 1.864, 28.775], [4.842, 0.932, 29.392], [4.842, 0.932, 26.203], [1.614, 4.659, 16.528], [1.614, 4.659, 18.484], [3.228, 3.727, 19.101], [3.228, 3.727, 15.911], [1.614, 4.659, 21.674], [1.614, 4.659, 23.63], [3.228, 3.727, 24.246], [3.228, 3.727, 21.057], [1.614, 4.659, 26.819], [1.614, 4.659, 28.775], [3.228, 3.727, 29.392], [3.228, 3.727, 26.203]]}, "superlattice_after_relaxing": {"cell_A": [[6.456, 0.0, 0.0], [-3.228, 5.591, 0.0], [0.0, 0.0, 30.692]], "symbols": ["In", "N", "Al", "N", "Al", "N", "Al", "N", "Al", "N", "Al", "N", "Al", "N", "Al", "N", "In", "N", "Al", "N", "Al", "N", "Al", "N", "Al", "N", "In", "N", "Al", "N", "Al", "N", "In", "N", "Al", "N", "Al", "N", "Al", "N", "In", "N", "Al", "N", "Al", "N", "In", "N", "Ga", "N", "Ga", "N", "Ga", "N", "Ga", "N", "Ga", "N", "Ga", "N", "Ga", "N", "Ga", "N", "Ga", "N", "Ga", "N", "Ga", "N", "Ga", "N", "Ga", "N", "Ga", "N", "Ga", "N", "Ga", "N", "Ga", "N", "Ga", "N", "Ga", "N", "Ga", "N", "Ga", "N", "Ga", "N", "Ga", "N", "Ga", "N"], "positions_A": [[0.0, 1.866, 1.3], [-0.0, 1.865, 3.458], [1.627, 0.911, 3.923], [1.601, 0.783, 0.528], [-0.0, 1.872, 6.34], [-0.0, 1.881, 8.243], [1.607, 0.915, 8.785], [1.615, 0.911, 5.821], [-1.59, 4.682, 1.239], [-1.478, 4.752, 3.154], [-0.0, 3.771, 3.86], [0.0, 3.869, 0.618], [-1.602, 4.654, 6.403], [-1.602, 4.648, 8.265], [-0.0, 3.744, 8.833], [-0.0, 3.749, 5.767], [3.228, 1.844, 1.257], [3.228, 1.717, 3.39], [4.829, 0.911, 3.923], [4.855, 0.783, 0.528], [3.228, 1.851, 6.398], [3.228, 1.866, 8.289], [4.849, 0.915, 8.785], [4.84, 0.911, 5.821], [1.59, 4.682, 1.239], [1.478, 4.752, 3.154], [3.228, 3.772, 3.843], [3.228, 3.883, 0.675], [1.601, 4.654, 6.403], [1.602, 4.648, 8.265], [3.228, 3.753, 8.826], [3.228, 3.73, 5.966], [-0.0, 1.864, 11.415], [-0.0, 1.863, 13.562], [1.626, 0.906, 14.016], [1.598, 0.786, 10.63], [-1.594, 4.68, 11.337], [-1.483, 4.744, 13.258], [-0.0, 3.767, 13.958], [-0.0, 3.862, 10.717], [3.228, 1.847, 11.361], [3.228, 1.716, 13.491], [4.829, 0.906, 14.016], [4.858, 0.786, 10.63], [1.594, 4.68, 11.337], [1.483, 4.744, 13.258], [3.228, 3.766, 13.968], [3.228, 3.879, 10.748], [-0.0, 1.864, 16.503], [-0.0, 1.863, 18.477], [1.61, 0.931, 19.114], [1.614, 0.907, 15.911], [0.0, 1.859, 21.678], [0.0, 1.861, 23.629], [1.616, 0.931, 24.231], [1.611, 0.931, 21.067], [0.0, 1.872, 26.784], [0.0, 1.883, 28.741], [1.608, 0.918, 29.307], [1.616, 0.934, 26.188], [-1.595, 4.659, 16.584], [-1.603, 4.657, 18.528], [-0.0, 3.716, 19.125], [-0.0, 3.743, 15.874], [-1.616, 4.657, 21.668], [-1.614, 4.66, 23.622], [0.0, 3.727, 24.221], [0.0, 3.72, 21.075], [-1.616, 4.652, 26.772], [-1.617, 4.649, 28.716], [0.0, 3.752, 29.35], [0.0, 3.728, 26.17], [3.228, 1.832, 16.557], [3.228, 1.847, 18.512], [4.846, 0.931, 19.114], [4.842, 0.907, 15.911], [3.228, 1.861, 21.667], [3.228, 1.861, 23.621], [4.841, 0.931, 24.231], [4.845, 0.931, 21.067], [3.228, 1.873, 26.794], [3.228, 1.885, 28.759], [4.848, 0.918, 29.307], [4.84, 0.934, 26.188], [1.595, 4.659, 16.584], [1.603, 4.657, 18.528], [3.228, 3.718, 19.101], [3.228, 3.725, 16.091], [1.616, 4.657, 21.668], [1.615, 4.66, 23.622], [3.228, 3.725, 24.22], [3.228, 3.723, 21.061], [1.616, 4.652, 26.772], [1.617, 4.649, 28.716], [3.228, 3.759, 29.376], [3.228, 3.725, 26.169]]}, "run_times": ["r²SCAN+rVV10 relaxation of the 32-atom cell in our DFT code (32 atoms): 16 s on 16 vCPUs (Intel Xeon).", "HSE06 levels of the 32-atom cell in our DFT code (32 atoms): 43 s on 16 vCPUs (Intel Xeon).", "r²SCAN+rVV10 relaxation of a random cell of 256 atoms in our DFT code, 6 runs (256 atoms): 147 to 444 s each on 32 vCPUs (AMD EPYC, Intel Xeon).", "HSE06 levels of a random cell of 256 atoms in our DFT code, 6 runs (256 atoms): 80 to 287 s each on 32 vCPUs (AMD EPYC, Intel Xeon)."]}